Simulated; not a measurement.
{"formula": "NaGe2VO6", "space_group": "C2/c", "property": "electric field gradients and quadrupole couplings", "method": {"name": "r²SCAN+U (U = 1 eV on V)", "program": "dft", "known_error": "In our tests on 74 crystals, none a known magnet or with a U, 83 quadrupole couplings lay typically 10% from the measured ones, but small ones can be far off, and in four salts with nearly degenerate d orbitals Fe's Mössbauer splittings were mostly 1.6 to 3 times too large."}, "notes": ["The gradients are for atoms at rest. Vzz is the tensor's principal value of largest size. A coupling is the size of eQVzz/h, for the isotope's tabulated quadrupole moment Q (Stone, IAEA, INDC(NDS)-0833, 2021). A site's number counts its element's sites in the structure's order.", "The gradients are those of the magnetic state, whose order, uneven filling of the orbitals or slight distortion can give a site a gradient or an asymmetry that the structure's symmetry forbids. Where it makes a site's atoms differ, the largest is given. An NQR line leaves out the hyperfine field of that order, which would split it.", "The remaining notes are on the crystal's structure and ground state.", "In our tests on oxides, the gap in r²SCAN with a U missed measured ones by 0.5 eV on average, and was about as often too wide as too narrow.", "r²SCAN+U can choose the wrong magnetic order, or give one to a crystal that really has none."], "caution": "The crystal's structure or ground state is in some doubt; see the notes after the results.", "values": {"sites": {"Na": {"Vzz_1e21_V_per_m2": 0.93, "asymmetry": 0.24, "Vzz_axis": "at 57° to its shortest bond (to O)", "isotope": "23Na", "quadrupole_coupling_size_MHz": 2.33, "highest_NQR_line_MHz": 1.18}, "Ge": {"Vzz_1e21_V_per_m2": -6.98, "asymmetry": 0.26, "isotope": "73Ge", "quadrupole_coupling_size_MHz": 33.1, "highest_NQR_line_MHz": 5.48}, "V": {"Vzz_1e21_V_per_m2": -8.02, "asymmetry": 0.07, "isotope": "51V", "quadrupole_coupling_size_MHz": 10.1, "highest_NQR_line_MHz": 2.16}, "O1": {"Vzz_1e21_V_per_m2": 9.42, "asymmetry": 0.54, "isotope": "17O", "quadrupole_coupling_size_MHz": 5.83, "highest_NQR_line_MHz": 1.66}, "O2": {"Vzz_1e21_V_per_m2": 10.2, "asymmetry": 0.22, "isotope": "17O", "quadrupole_coupling_size_MHz": 6.3, "highest_NQR_line_MHz": 1.87}, "O3": {"Vzz_1e21_V_per_m2": 11.3, "asymmetry": 0.52, "isotope": "17O", "quadrupole_coupling_size_MHz": 6.96, "highest_NQR_line_MHz": 1.99}}}, "structure": {"cell": {"a": 9.982, "b": 8.795, "c": 5.477, "beta": 105.53}, "sites": [["Na", "4e", 0, 0.1911, 0.25], ["Ge", "8f", 0.2119, 0.0965, 0.7672], ["V", "4e", 0, 0.5914, 0.25], ["O", "8f", 0.1069, 0.4147, 0.1357], ["O", "8f", 0.1352, 0.2704, 0.6731], ["O", "8f", 0.1403, 0.0231, 1.004]], "relaxed_in": "r²SCAN+U (U = 1 eV on V)", "starting_structure": "a measured one from the Crystallography Open Database"}, "ground_state": {"method": "r²SCAN+U", "program": "dft", "energy_above_hull_meV_per_atom": 0, "magnetic_order": "antiferromagnetic"}, "notes_on_the_results": {"notes": ["The remaining notes are on the crystal's structure and ground state.", "The electrons with a U may settle in several states, and this is the lowest that a search found in this cell."]}, "run_times": {"this_property": ["r²SCAN+U single point with electric field gradients (20 atoms, 180 k-points, spin-polarised): 41 s on 16 vCPUs (AMD EPYC)."]}}